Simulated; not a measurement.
{"fragment": "RuO4", "formula": "RuO4", "covered_by": "O*, 12 in the cell, or 8.9 a nm²", "face": "Ru(10-15)", "about": "Part of a network of reactions for the thermal atomic layer deposition of Ru on itself. The slab was cut from the crystal at rev-vdW-DF2's lattice (a = 2.711, c = 4.276 Å), and is 7.2 Å thick, with its lowest 50% of atoms held. It has narrow (0001) terraces, between steps of both close-packed sorts. In rev-vdW-DF2's tests of this slab with Cl, CO and an adatom, a finer k-mesh than the energies' moved an energy of adsorption by up to 0.01 eV (0.6%), a wider cell (where the site was the same) by 0.01 eV (0.6%), and more held layers by 0.13 eV (7.0%), where the percentages are of those energies' mean size.", "method": "Plane-wave PAW DFT in our DFT code. rev-vdW-DF2 made the structures and vibrations, from starts that learned potentials proposed, and r²SCAN+rVV10, optB88-vdW and RPBE are single points on those structures. optB88-vdW is close kin to rev-vdW-DF2, so their agreement shows little. RPBE has no dispersion, so it binds large fragments too weakly, to the slab and to each other. A star marks what is adsorbed. Energies are electronic, with no zero-point energy unless they say so. PET-MAD ran with D3 dispersion. The slab is Ru80, with its lowest 40 atoms held, in a cell of 1.35 nm² by 22.5 Å, with a dipole correction. Its k-mesh is 2×2 shifted for structures and 3×3 for energies, which are extrapolated from a Gaussian smearing of 0.2 eV. Each energy had a search for lower electronic states. rev-vdW-DF2's also tested for a magnet, and the other methods have spin only where it found one. In a bond or a structure the slab's atoms are marked (s) and the layer's (l), and z is from the slab's highest atom under the layer alone. Atoms count as bonded within 1.22 times the sum of their covalent radii plus 0.1 Å, and hollows of different stacking aren't told apart. Wavenumbers are with the slab held still, so by the reduced mass the stretch of a bond to one of its atoms is too low, by up to about half where that atom is much the lighter. The layer is held still too, so the stretch of a heavy atom's bond to one of its light atoms can be several times too low. The layer's copies are spectators, and whatever the equation names is added to them. Every structure has that same count, which stay whole on the slab but are arranged anew, and its energy is taken against the layer alone, as its own search arranged it, which needn't be the lowest way. What is added can squeeze the spectators into the rest of a small cell, which can cost more than on a wide face at this coverage. Only a metal atom that is added, bare or in a complex, may bond to spectators, and not if one of its ligands is their like. Any other bond to one counts as another species, and so as another step. Whether such a layer would form, or last at a process's temperature, isn't tested here.", "the_layer_alone_in_rev-vdW-DF2": {"copies_by_their_bonds": {"O to 3 Ru": 8, "O to 2 Ru": 4}}, "known_errors": ["Against 9 binding energies of H, O and small molecules on Ru, Rh and Ir, derived from measurements, the mean absolute error was 0.33 eV (29% of the mean size) in rev-vdW-DF2, 0.49 (43%) in r²SCAN+rVV10, 0.33 (29%) in optB88-vdW and 0.29 (25%) in RPBE. In rev-vdW-DF2, all of them were too strong. RPBE's error is mostly that of NH₃ and two alkanes, which it binds too weakly or not at all. In rev-vdW-DF2, 7 differences between them of over 0.2 eV (0.61 on average) were 25% off, and 100% had the right sign. So rev-vdW-DF2 missed our pass mark (0.2 eV and 25%, with differences under 50% off and 85% right in sign). Trends between faces are barely tested. No measured case had a halogen, a precursor or a large ligand, or was on Mo or a compound.", "In all 26 whole reactions that were checked against tabulated enthalpies (of metal halides, carbonyls and RuO₄), all four methods put the way from the gaseous precursor to the film too far uphill, by a mean 1.6 to 1.9 eV a molecule (47% to 57% of the mean size). Their spread doesn't show this error, and how it's shared among the steps is unknown.", "That check is of clean faces. Among spectators only two values were checked, water's binding among O on Ru and CO's barrier to burning among O on Rh (with 0.44 of a layer, against the measured 0.5), and the mean absolute error was 0.18 eV (20% of the mean size) in rev-vdW-DF2, 0.33 (37%) in r²SCAN+rVV10, 0.18 (21%) in optB88-vdW and 0.27 (30%) in RPBE. These are too few for a pass.", "A lower arrangement may exist. A fragment that is no step's reactant has seldom had such a start.", "Of 161 random states and tops on covered faces, a search twice as long from another seed found one lower by over 0.1 eV for 29 (18%), by 1.12 eV at most, and only a higher one for 25. It found one for 1 of the 2 that had none.", "In 14 random cases with no spin in the narrower cells, VASP's r²SCAN+rVV10 gave the saddles' heights over their two ends within 0.008 eV of this program's on average (1.0% of their mean size), and 0.04 eV at worst."], "search": "The learned potential PET-MAD relaxed 56 starts, and then 32 changes to the lowest. The starts brought the free molecule down onto the layer or into a hole in it, or took its poses from the clean face, so a lower form may lie behind a barrier. Some were set aside, as it bonded to a spectator (4 starts). Another learned potential relaxed the lowest again. DFT relaxed 5 of the proposed structures.", "reaction": "RuO4(g) → RuO4*", "its_energy_eV": {"covered": {"rev-vdW-DF2": -3.74, "r²SCAN+rVV10": -4.45, "optB88-vdW": -3.78, "RPBE": -1.54, "range": "2.91 eV, 86% of their mean size (0.71 eV without RPBE)", "signs": "agree"}, "clean": {"rev-vdW-DF2": -6.56, "r²SCAN+rVV10": -7.36, "optB88-vdW": -6.55, "RPBE": -4.66}}, "rise_from_the_clean_face_eV": {"rev-vdW-DF2": 2.82, "r²SCAN+rVV10": 2.9, "optB88-vdW": 2.77, "RPBE": 3.13, "range": "0.36 eV, 12% of their mean size (0.13 eV without RPBE)", "signs": "agree"}, "entrance": "PET-MAD pressed the molecule through the layer onto the slab and lifted it off in several ways, and DFT relaxed only the highest point of the lowest one or two, with the height of its centre held and springs that keep its bonds from stretching far, which can raise it. A point whose layer then moved by over 0.8 Å is passed over, so the easiest way in may be lower. It lay 3.8 Å from the slab, and at 0.55 eV against the free molecule in rev-vdW-DF2. It was still 1.4 Å above the layer there, so that energy probably comes from bending the molecule or rearranging the layer, which weren't told apart. It may be a real cost of getting ready to bind, or may be the search's. The layer moved by up to 0.5 Å in that relaxation, so a point further in may lie higher.", "in_rev-vdW-DF2": {"bonded": "Ru to 5 Ru; O to 2 Ru (×2); O to 1 Ru (×2)", "bonded_on_the_clean_face": "Ru to 5 Ru; O to 1 Ru (×2); O to 2 Ru (×2)", "bonds_to_the_slab_Å": {"Ru1–Ru(s)": [2.63, 2.71, 2.75, 2.75, 2.8], "O2–Ru(s)": [2.0, 2.05], "O3–Ru(s)": [2.02, 2.08], "O4–Ru(s)": [1.87], "O5–Ru(s)": [1.88]}, "own_bonds_Å": {"Ru1–O2": 2.07, "Ru1–O3": 2.01, "Ru1–O4": 1.9, "Ru1–O5": 1.88}, "bader_charge_e": -1.93, "bader_charges_e": {"Ru1": 1.17, "O2": -0.83, "O3": -0.82, "O4": -0.73, "O5": -0.72}, "work_function_eV": {"the_layer_alone": 6.38, "with_it": 6.38}, "wavenumbers_cm-1": "116 145 178 194 274 282 342 391 451 485 488 515 533 601 639", "to_the_nearest_spectators_Å": ["O5–O(l) 2.66", "O4–O(l) 2.78", "O3–O(l) 2.91"], "structure_Å": "Ru1 0.00 0.00 0.71; O2 -1.48 -1.45 0.69; O3 -1.65 1.14 0.67; O4 1.07 1.42 1.39; O5 1.21 -1.26 1.40; Ru(s) -0.18 1.33 -1.69; Ru(s) 0.15 -1.32 -1.69; Ru(s) -2.19 -0.22 -0.73; Ru(s) 2.14 1.59 -0.14; Ru(s) 2.30 -1.17 -0.13; Ru(s) -1.75 -2.91 -0.72; Ru(s) -2.42 2.37 -0.83; O(l) 3.57 -2.35 0.81; O(l) -0.05 3.69 0.25; O(l) -2.87 3.78 0.51"}, "doubts": ["Some of these results are doubtful; see the notes after them."], "notes_on_the_results": {"doubts": ["On PET-MAD 26 of 112 starts of RuO4* on the clean face broke up, so it may split as it lands. Its state is only the lowest that stayed whole."]}, "run_times": ["a search for a fragment's layers with the learned potential PET-MAD (112 atoms): 3,385 s on 16 vCPUs (AMD EPYC).", "anneals by molecular dynamics, and relaxations with a learned potential, and not DFT (92 atoms): 122 s on one shared H100.", "relaxations with a learned potential, and not DFT, 2 runs (92 to 97 atoms): 2 s each on one shared H100.", "rev-vdW-DF2 relaxation of a slab in our DFT code, 10 runs (92 to 97 atoms): 61 to 1,687 s each on 16 vCPUs (AMD EPYC, Intel Xeon).", "rev-vdW-DF2 single point on a slab in our DFT code, with a search for lower electronic states, 6 runs (92 to 97 atoms): 26 to 1,300 s each on 16 vCPUs (AMD EPYC, Intel Xeon).", "a search for a fragment's poses with the learned potential PET-MAD (85 atoms): 963 s on 16 vCPUs (AMD EPYC).", "a search for a fragment's poses among spectators with the learned potential PET-MAD (97 atoms): 948 s on 16 vCPUs (Intel Xeon).", "r²SCAN+rVV10 single point on a slab in our DFT code, with a search for lower electronic states, 4 runs (92 to 97 atoms): 270 to 371 s each on 16 vCPUs (AMD EPYC).", "optB88-vdW single point on a slab in our DFT code, with a search for lower electronic states, 4 runs (92 to 97 atoms): 114 to 192 s each on 16 vCPUs (AMD EPYC, Intel Xeon).", "RPBE single point on a slab in our DFT code, with a search for lower electronic states, 4 runs (92 to 97 atoms): 60 to 165 s each on 16 vCPUs (AMD EPYC, Intel Xeon).", "rev-vdW-DF2 force constants of an adsorbate by finite differences in our DFT code (97 atoms): 549 s on 16 vCPUs (AMD EPYC).", "rev-vdW-DF2 relaxation with a molecule's height held in our DFT code, with the learned potential PET-MAD choosing the steps (97 atoms): 173 s on 16 vCPUs (AMD EPYC)."]}